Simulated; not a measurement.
{"formula": "Sm", "space_group": "R-3m", "property": "sound speeds, the Debye temperature, and rough estimates of the thermal conductivity", "method": {"name": "Christoffel's equation for sound, starting from the crystal as relaxed in LAK", "program": "VASP 6.6.1", "run_in": "LAK", "by_quantity": ["Debye temperature, longitudinal speed of sound, transverse speed of sound: LAK, from the elastic constants"], "in_general": "The elastic constants, from strained cells in the ground state's own method, give the speeds and the Debye temperature. Cahill's model gives the conductivity of a glass, and Slack's formula a rough one for the crystal, with no scattering calculated and the anharmonicity guessed from Poisson's ratio. In our test on 51 measured crystals, with r²SCAN's elastic constants, Slack's was typically off by a factor of 2.6, either way. The ground state's own program gives the stresses. Our own scripts fit the elastic constants to them, and apply the published formulas.", "caveats": ["Our PAW files hold the 4f electrons of Sm in the core, as those of a trivalent ion, so its 4f moments and levels are left out unless a method treats that shell by name."]}, "structure": {"cell": {"a": 3.77, "c": 27.114}, "sites": [["Sm", "3a", 0, 0, 0], ["Sm", "6c", 0, 0, 0.2228]], "relaxed_in": "LAK", "starting_structure": "a measured one from the Crystallography Open Database"}, "values": {"longitudinal_sound_speed_of_a_polycrystal_in_km/s": 3.13, "shear_sound_speed_of_a_polycrystal_in_km/s": 1.83, "Debye_mean_of_the_sound_speeds_in_km/s": 2.02, "highest_sound_speed_in_any_direction_in_km/s": 3.34, "lowest_sound_speed_in_any_direction_in_km/s": 1.61, "acoustic_impedance_of_a_polycrystal_in_MRayl": 21.1, "Debye_temperature_from_the_elastic_constants_in_K": 180, "least_lattice_thermal_conductivity_at_300_K_by_Cahill's_model_in_W/(m_K)": 0.33, "lattice_thermal_conductivity_at_300_K_by_Slack's_formula_in_W/(m_K)": null}, "notes_on_the_results": {"notes": ["Sound, from the elastic constants by VASP's LAK: in a polycrystal 3.13 km/s lengthwise and 1.83 in shear, from a bulk modulus of 36.1 GPa, a shear modulus of 22.5 GPa and a density of 6.73 g/cm³. Its acoustic impedance is 21.1 MRayl.", "The three waves' speeds in km/s are 3.21, 1.94 and 1.61 along a; 3.34, 1.73 and 1.73 along c. Over all directions they range from 1.61 to 3.34.", "Debye temperature: 180 K, from a mean speed of 2.02 km/s, which is over the single crystal's directions and weights the slowest waves most.", "Cahill's model gives 0.33 W/(m K) at 300 K for the conductivity that its lattice would have as a glass, which is roughly the least that it could have.", "In LAK it is a metal, whose electrons carry and scatter heat, so Slack's estimate is left out."]}, "run_times": {"this_calculation": ["The learned potential PET-OMat, finite-difference Hessian to precondition DFT's relaxation, 5 runs (3 atoms): 9 to 10 s each on 4 vCPUs (Intel Xeon), summing to 47 s.", "VASP, LAK relaxation in a fixed cell for the elastic constants, 5 runs (3 atoms, 20×20×20 k-mesh, spin-polarised): from 12 min (2 steps) to 62 min (3 steps) on 32 vCPUs, summing to 3.6 h.", "Together these used 116 vCPU-hours."]}}